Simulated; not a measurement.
{"formula": "La2IBr2", "space_group": "C2/m", "property": "electric field gradients and quadrupole couplings", "method": {"name": "r²SCAN+rVV10", "program": "dft", "known_error": "In our tests on 74 crystals, none a known magnet or with a U, 83 quadrupole couplings lay typically 10% from the measured ones, but small ones can be far off, and in four salts with nearly degenerate d orbitals Fe's Mössbauer splittings were mostly 1.6 to 3 times too large."}, "notes": ["The gradients are for atoms at rest. Vzz is the tensor's principal value of largest size. A coupling is the size of eQVzz/h, for the isotope's tabulated quadrupole moment Q (Stone, IAEA, INDC(NDS)-0833, 2021). A site's number counts its element's sites in the structure's order.", "Spin–orbit coupling is left out, which can move the gradients at and beside I. In our tests it moved some heavy elements' by next to nothing, and Bi's in Bi₂Se₃ by over half.", "The gradients are those of the magnetic state, whose order, uneven filling of the orbitals or slight distortion can give a site a gradient or an asymmetry that the structure's symmetry forbids. Where it makes a site's atoms differ, the largest is given. An NQR line leaves out the hyperfine field of that order, which would split it.", "The remaining notes are on the crystal's structure and ground state.", "Without a U, r²SCAN+rVV10 can turn an insulating oxide or halide with moments into a metal.", "r²SCAN+rVV10 can give a metal moments that are too large, or that the real one lacks, and can choose the wrong order."], "caution": "Some of these results are doubtful; see the notes after them.", "structure": {"cell": {"a": 13.483, "b": 5.982, "c": 8.666, "beta": 108.41}, "sites": [["La", "4i", 0.0059, 0, 0.286], ["La", "4i", 0.3531, 0, 0.4298], ["I", "4i", 0.1702, 0, 0.0785], ["Br", "4i", 0.1895, 0, 0.6118], ["Br", "4i", 0.4996, 0, 0.2185]], "relaxed_in": "r²SCAN+rVV10", "starting_structure": "a calculated one from the Alexandria database"}, "values": {"sites": {"La1": {"Vzz_1e21_V_per_m2": 4.8, "asymmetry": 0.45, "isotope": "139La", "quadrupole_coupling_size_MHz": 23.9, "highest_NQR_line_MHz": 5.02}, "La2": {"Vzz_1e21_V_per_m2": -1.6, "asymmetry": 0.51, "isotope": "139La", "quadrupole_coupling_size_MHz": 7.97, "highest_NQR_line_MHz": 1.66}, "I": {"Vzz_1e21_V_per_m2": -17.8, "asymmetry": 0.78, "isotope": "127I", "quadrupole_coupling_size_MHz": 296, "highest_NQR_line_MHz": 81.1}, "Br1": {"Vzz_1e21_V_per_m2": -4.63, "asymmetry": 0.05, "Vzz_axis": "towards a neighbouring La", "isotope": "79Br", "quadrupole_coupling_size_MHz": 34.5, "highest_NQR_line_MHz": 17.3}, "Br2": {"Vzz_1e21_V_per_m2": 5.22, "asymmetry": 0.19, "Vzz_axis": "along b (towards a neighbouring La)", "isotope": "79Br", "quadrupole_coupling_size_MHz": 39.0, "highest_NQR_line_MHz": 19.6}}}, "ground_state": {"method": "r²SCAN+rVV10", "program": "dft", "energy_above_hull_meV_per_atom": 43, "magnetic_order": "ferromagnetic", "kind_of_order_is_decided_in_this_method": false}, "notes_on_the_results": {"notes": ["By Löwdin's projections, Br1's p orbital along the axis of Vzz holds 1.77 electrons, and the two across it 1.71 each on average; Br2's p orbital along the axis of Vzz holds 1.71 electrons, and the two across it 1.77 each on average. These counts move charge from anions to cations, so they compare only between sites with like neighbours, and to about 0.03 electron. In our tests an imbalance of under 0.2 electron followed the gradient poorly.", "At La1, La2 and I, a coarser mesh of k-points may change the gradient by up to a quarter, or by 0.04 × 10²¹ V/m² where it is small.", "The remaining notes are on the crystal's structure and ground state.", "The magnetic order is undecided, since the lowest states are too close to rank with confidence."]}, "run_times": {"this_property": ["r²SCAN+rVV10 single point with electric field gradients, 2 runs (10 atoms, spin-polarised): 1.8 min (576 k-points) and 3.3 min (1,280 k-points) on 16 vCPUs (Intel Xeon).", "r²SCAN+rVV10 single point (10 atoms, 288 k-points, spin-polarised): 39 s on 16 vCPUs (AMD EPYC).", "Together these used 91 vCPU-minutes."]}}